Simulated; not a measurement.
{"property": "XPS core-level shifts at a defect", "host": "cubic BN", "formula": "BN", "space_group": "F-43m", "defect": "O on a site of N next to O on a site of N", "symbol": "O_N–O_N(0)", "charge": 0, "series": ["Core-level shifts of O in cubic BN", "Core-level shifts of the host's atoms around a guest on a site of N next to O on a site of N in cubic BN"], "method": "Every value is calculated by DFT, and not measured, in the plane-wave PAW program VASP 6.6.1. The cell has 216 sites, on a lattice from r²SCAN in our DFT code, with one mean-value k-point, a cutoff of 410 eV and the PAW files B_GW, N and O. The start is the lowest state of this charge in an earlier search of many sites, shapes and spins, in r²SCAN and HSE06. Its relaxation is in the meta-GGA r²SCAN, as a closed shell. That state's bonds, charges and core levels are used to choose at most three atoms, within 5.5 Å of the defect. On that structure, r²SCAN, the screened hybrid HSE06 and the GGA PBEsol give each one's binding energy as the difference of two total energies (ΔSCF), without and with a whole core hole. Its electron leaves the cell, the valence electrons relax, and the atoms and the other core electrons are held. The hole has no spin, and there is no spin–orbit coupling. Such an energy holds a constant of the PAW file, so only its shift is given, from a reference in the same supercell. Our own code aligns each cell with the perfect one by its far atoms' core levels, and takes out the potential of a charged defect's images, as Kumagai and Oba's point charges (Phys. Rev. B 89, 195205) in the crystal's calculated static permittivity. Bader charges are from critic2, with the smooth valence density summed in the whole density's basins, so they can differ from all-electron ones. The warm-ups start from neutral atoms' density, which in a charged cell draws a harmless warning from VASP's mixer (BRMIX).", "definitions": "A positive shift is to a higher binding energy. It's that between two peaks of one sample, with one Fermi level, in the limit of few defects. A defect that moves the Fermi level also moves all the peaks together, which isn't counted. A charged defect's own potential is counted, with no screening by free carriers or by a nearby defect of the other sign. The initial-state part is from the Kohn–Sham core level in the ground state, and the screening part is the rest, which is negative where the electrons screen the hole better than at the reference. The final state is the one that an SCF with a closed shell reached, and there are no satellites, widths or intensities. Few atoms lie beside a dilute defect, so a shift doesn't show that its peak could be seen. A small v is a vacancy.", "lab_check": "This method missed its lab check, whose mark was a mean miss of 25%. On 36 shifts of a host's atom with one or two known bonds changed, r²SCAN's mean miss was 0.63 eV, or 56% of the measured shifts' mean size (59% in HSE06 and 52% in PBEsol). Of the 34 that were measured at 0.3 eV or more, it gave 33 the right sign and 1 almost no shift, but it gave the smaller shift of Si–H in silicon the wrong sign. All are lines of O, C, Si, Ge or As, so no metal's line was checked, and none was measured at a lone defect in a bulk crystal. They are of the same bond at a surface, at an interface or in a film, where its strain, screening and charge differ. Our shift was too large in 13 of the 14 where our defect was charged (mostly O–H), and too small in 15 of the 22 where it was neutral. On 6 shifts between two forms of a guest, mostly in heavily doped or implanted samples, r²SCAN's mean miss was 2.55 eV (89%), with every sign right. Most of that miss is from two shifts in SiO₂ between forms of opposite charge, which it made about 2.5 times too large.", "known_error": "In our tests in r²SCAN, a cell about twice as large moved 35 shifts at 16 charged defects by a mean 0.02 eV (1.5% of their mean size) and at most 0.08, and 12 shifts at 6 neutral ones by a mean 0.04 eV (6%) and at most 0.15, at a deep defect in silicon. A cutoff of 600 eV with harder PAW files for the light elements moved 20 shifts by a mean 0.01 eV (0.7%). Like atoms' core levels in the perfect cells differ by up to 0.04 eV, and mostly by under 0.01, so a shift of under 0.1 eV means little. Searching 61 defects again, with three times the random moves, found a lower state at 7 of their 183 stable charges (4%).", "notes": ["In our test on one pair of gas molecules, the frozen core of this PAW file for B made the B 1s shift 7% larger than all-electron ΔSCF's in PySCF."], "lines": [{"line": "O 1s", "atom": "O1", "which": "the defect's own O", "neighbours_in_r²SCAN": "3 B at 1.53 to 1.54 Å", "against": "the line of O_N(+1) in the same crystal", "shift_eV": {"r²SCAN": -1.64, "HSE06": -1.69, "PBEsol": -1.66}, "agreement_between_methods": "The three methods agree on the sign. They span 0.05 eV, or 3% of their mean size.", "parts_in_r²SCAN_eV": {"initial_state": -2.12, "screening": 0.48}, "alignment_and_images_included_in_r²SCAN_eV": -0.51, "reference_sites_in_r²SCAN": [{"neighbours": "4 B at 1.65 Å", "Bader_charge_e": -1.56}]}, {"line": "O 1s", "atom": "O2", "which": "the defect's own O", "neighbours_in_r²SCAN": "3 B at 1.47 to 1.49 Å", "against": "the line of O_N(+1) in the same crystal", "shift_eV": {"r²SCAN": -2.11, "HSE06": -2.19, "PBEsol": -2.1}, "agreement_between_methods": "The three methods agree on the sign. They span 0.09 eV, or 4% of their mean size.", "parts_in_r²SCAN_eV": {"initial_state": -2.65, "screening": 0.54}, "alignment_and_images_included_in_r²SCAN_eV": -0.51, "reference_sites_in_r²SCAN": [{"neighbours": "4 B at 1.65 Å", "Bader_charge_e": -1.56}]}, {"line": "B 1s", "atom": "B5", "which": "the B whose bonds the defect changes most, or one of several such, which is on or near a site of its own, 1.5 Å from the nearest part of the defect", "neighbours_in_r²SCAN": "1 O at 1.49 Å, 2 N at 1.58 Å and 1 B at 1.72 Å", "against": "the line of B in the perfect crystal", "shift_eV": {"r²SCAN": -1.28, "HSE06": -1.28, "PBEsol": -1.16}, "agreement_between_methods": "The three methods agree on the sign. They span 0.12 eV, or 10% of their mean size.", "parts_in_r²SCAN_eV": {"initial_state": -1.02, "screening": -0.26}, "alignment_and_images_included_in_r²SCAN_eV": 0.01, "reference_sites_in_r²SCAN": [{"neighbours": "4 N at 1.56 Å", "Bader_charge_e": 2.19}]}], "structure_in_r²SCAN": {"shape": "One O lies on a 4-fold site of N, with 3 B at 1.53 to 1.54 Å. One O lies 0.47 Å from a 4-fold site of N, with 3 B at 1.47 to 1.49 Å. Those two atoms are 2.40 Å apart. Of the host's other atoms, these have drawn together: B–B from 2.55 to 1.72 Å.", "largest_force_eV_per_Å": 0.02, "triplet_above_the_closed_shell_at_this_structure_and_k_point_eV": 3.83, "nearest_and_most_shifted_atoms": {"columns": "atom, x, y and z (Å from the defect's middle), and initial-state shift (eV; B 1s, N 1s and O 1s) from its own site in the perfect crystal, or for one of the defect's own atoms from its reference", "rows": ["O1 0.115 0.844 -0.844 -2.12", "O2 -0.115 -0.844 0.844 -2.65", "B3 -0.758 -1.941 0.107 +0.54", "B4 -0.758 -0.106 1.942 +0.54", "B5 1.357 -0.685 0.685 -1.02", "B6 1.117 1.661 -1.660 +0.65", "B7 -0.711 -0.151 -1.682 +0.71", "B8 -0.711 1.682 0.151 +0.72", "B9 1.474 -1.901 1.902 -1.57", "N10 -1.628 0.797 1.049 +0.06", "N11 -1.628 -1.049 -0.797 +0.06", "N12 -1.589 0.749 -2.567 +0.10", "N13 -1.589 2.567 -0.749 +0.10", "N14 0.230 2.559 -2.558 +0.08", "N15 -1.577 -2.851 1.050 +0.07", "N16 -1.577 -1.050 2.852 +0.07", "N17 2.166 -1.075 2.971 -0.43"]}, "references": {"O_N(+1)": "One O lies on a 4-fold site of N, with 4 B at 1.65 Å."}, "primitive_cell_Å": ["1.8049 -1.8049 0.0000", "-1.8049 0.0000 -1.8049", "1.8049 1.8049 0.0000"], "supercell_matrix": [[-3, 0, 3], [-3, 0, -3], [-3, -6, -3]], "nearest_image_Å": 10.8}, "run_times": ["r²SCAN relaxation in VASP, with core levels and a triplet's single point, 2 runs (216 atoms): 316 to 357 s each on 16 vCPUs (AMD EPYC).", "r²SCAN relaxation of the perfect cell in VASP, with core levels (216 atoms): 154 s on 16 vCPUs (AMD EPYC).", "r²SCAN single point in VASP, and its Bader charges in critic2, 3 runs (216 atoms): 109 to 168 s each on 16 vCPUs (AMD EPYC, Intel Xeon).", "r²SCAN single points without a core hole and with each, in VASP, from a semilocal warm-up, 4 runs (216 atoms): 161 to 510 s each on 16 vCPUs (AMD EPYC).", "HSE06 single point without a core hole, in VASP, from a semilocal warm-up, 3 runs (216 atoms): 393 to 555 s each on 16 vCPUs (AMD EPYC, Intel Xeon).", "HSE06 single point with a core hole, in VASP, from a semilocal warm-up, 6 runs (216 atoms): 319 to 525 s each on 16 vCPUs (AMD EPYC, Intel Xeon).", "PBEsol single points without a core hole and with each, in VASP, from a semilocal warm-up, 4 runs (216 atoms): 101 to 203 s each on 16 vCPUs (AMD EPYC, Intel Xeon).", "PBEsol single point without a core hole, in VASP, from a semilocal warm-up (216 atoms): 150 s on 16 vCPUs (AMD EPYC)."]}